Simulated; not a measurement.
{"formula": "C8H10Cl2N6Zn", "space_group": "C2/c", "property": "effective masses", "method": {"name": "r²SCAN+rVV10 without spin–orbit coupling or phonons, as the bare bands' conductivity masses, averaged over each edge's carriers at 300 K", "program": "The DFT code and BoltzTraP2 26.3.1"}, "notes": ["A carrier's mass is the harmonic mean over directions.", "The distance to the next band is the least at one k-point, among the states within 0.1 eV of the edge.", "Values are capped at 50 mₑ. A heavier mass is only rough, and the interpolation's noise can make it far too light.", "Coordinates of k are in the reciprocal axes of the conventional cell.", "The remaining notes are on the crystal's structure and ground state.", "In a crystal of molecules, the gap in r²SCAN+rVV10 was typically 35 to 45% narrower than by G₀W₀ in our tests."], "caution": "Some of these results are doubtful; see the notes after them.", "values": {"electron_mass_mₑ": 3.0, "electron_masses_by_direction_mₑ": {"at 3° from c": 2.3, "along b": 2.5, "at 3° from the normal to the bc plane": 5.3}, "electron_density_of_states_mass_mₑ": 2.8, "effective_density_of_conduction_states_at_300_K_per_cm3": 1.2e+20, "conduction_bottom_at": "zone-boundary point k = (0, 1, 0)", "distance_to_the_next_conduction_band_eV": 0.11, "hole_mass_mₑ": 5.2, "hole_masses_by_direction_mₑ": {"along b": 3.2, "at 3° from a": 4.1, "at 3° from the normal to the ab plane": "over 50"}, "hole_density_of_states_mass_mₑ": 7.7, "effective_density_of_valence_states_at_300_K_per_cm3": 5.4e+20, "valence_top_at": "near k = (0.08, 0, 0.26)", "distance_to_the_next_valence_band_eV": 0.0}, "structure": {"cell": {"a": 10.456, "b": 12.784, "c": 8.779, "beta": 97.74}, "sites": [["Zn", "4e", 0, 0.2515, 0.25], ["C", "8f", 0.0717, 0.3774, 0.9848], ["C", "8f", 0.1729, 0.1175, 0.9109], ["C", "8f", 0.2402, 0.3397, 0.1755], ["C", "8f", 0.2232, 0.0792, 0.0553], ["N", "8f", 0.054, 0.3783, 0.5674], ["N", "8f", 0.1126, 0.3364, 0.1259], ["N", "8f", 0.1522, 0.4184, 0.8923], ["H", "8f", 0.0853, 0.4045, 0.6763], ["H", "8f", 0.0706, 0.1148, 0.8713], ["H", "8f", 0.1174, 0.3371, 0.5142], ["H", "8f", 0.1603, 0.0472, 0.1324], ["H", "8f", 0.2297, 0.1942, 0.7121], ["Cl", "8f", 0.1283, 0.1522, 0.4158]], "relaxed_in": "r²SCAN+rVV10", "starting_structure": "a measured one from the Crystallography Open Database"}, "ground_state": {"method": "r²SCAN+rVV10", "program": "dft", "energy_above_hull_meV_per_atom": 152, "magnetic_order": "none"}, "notes_on_the_results": {"notes": ["The valence band comes within 0.02 eV of its top at Γ too.", "Holes, whose edge lies at a point near k = (0.08, 0, 0.26): 3.25 mₑ along b, 4.09 at 3° from a and 51 at 3° from the normal to the ab plane, with a harmonic mean of 5.25. Their band comes within 0.02 eV of that edge at Γ. Their density-of-states mass, with all bands and valleys, is 7.70 mₑ. At the edge's own wavevector, the next band lies 0.04 eV lower. Among the states within 0.1 eV of the edge, that vertical distance falls to zero.", "The remaining notes are on the crystal's structure and ground state.", "Its volume ends 8% smaller than in the measured structure from which it began. The calculation leaves out thermal and zero-point expansion."], "on_the_method": {"known_error": "We have no test on crystals of molecules or on bands as narrow as its holes', whose masses depend strongly on the functional, and whose real carriers often hop as small polarons."}}, "run_times": {"this_property": ["r²SCAN+rVV10 single point with band energies, 6 runs (54 atoms, 24 k-points): from 8 s (bands at 33 k-points) to 82 s (bands at 320 k-points) on 16 vCPUs, summing to 4.2 min.", "BoltzTraP2, band interpolation and Boltzmann transport (54 atoms, 8 bands, 422 irreducible k-points): 4 s on 4 vCPUs (Intel Xeon).", "Together these used 67 vCPU-minutes."]}}